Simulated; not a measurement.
{"formula": "RbMnI3", "space_group": "P-1", "property": "band gap", "method": {"name": "HSE06, without phonons or spin–orbit coupling, but for the values that name the coupling", "program": "dft"}, "notes": ["Whether the gap is direct is judged in the zone of the magnetic cell, which is twice as large as the crystal's primitive cell and folds its bands.", "Excitations within a partly filled d shell can absorb light far below this gap.", "That is with the moments along c, and is only an estimate, since a magnet's band edges may be other states in the two methods.", "The remaining notes are on the crystal's structure and ground state.", "r²SCAN+U+rVV10 can choose the wrong magnetic order, or give one to a crystal that really has none."], "caution": "The crystal's structure or ground state is in some doubt; see the notes after the results.", "structure": {"cell": {"a": 7.409, "b": 7.565, "c": 8.497, "alpha": 78.05, "beta": 87.29, "gamma": 69.56}, "sites": [["Rb", "2i", 0.2157, 0.4974, 0.2579], ["Mn", "2i", 0.366, 0.1661, 0.834], ["I", "2i", 0.1892, 0.1189, 0.5899], ["I", "2i", 0.242, 0.0157, 0.1271], ["I", "2i", 0.273, 0.5479, 0.8126]], "relaxed_in": "r²SCAN+U+rVV10 (U = 1.7 eV on Mn)", "starting_structure": "a calculated one from the Alexandria database"}, "values": {"band_gap_eV": 4.32, "gap_type": "direct", "least_direct_gap_eV": 4.32, "band_gap_with_spin_orbit_eV": 4.12, "sizes_of_the_largest_moments_within_atomic_spheres_μB": {"Mn": 4.47}}, "ground_state": {"method": "r²SCAN+U+rVV10", "program": "dft", "energy_above_hull_meV_per_atom": 43, "band_gap_eV": 3.71, "band_gap_with_spin_orbit_eV": 3.5, "magnetic_order": "antiferromagnetic"}, "notes_on_the_results": {"notes": ["The gap with spin–orbit coupling is HSE06's, less the 0.20 eV that the coupling takes from the gap in r²SCAN+U+rVV10 on this structure.", "The remaining notes are on the crystal's structure and ground state.", "The crystal's relaxation moved far from the starting structure.", "Another structure of this formula, one built by analogy in space group C2/m, lies 36 meV per atom below the crystal.", "The ground state's band edges weren't searched for again with spin–orbit coupling, so its gap with that may be too wide."], "on_the_method": {"known_error": "We have no test on such salts of divalent manganese, and in our tests on ten ionic halides without moments, to which it gave 4 to 6 eV, HSE06 was 1.1 to 2.6 eV narrower than the measured band gap."}}, "run_times": {"this_property": ["HSE06 single point with band energies (20 atoms, 8 k-points, bands at 5 k-points, spin-polarised): 1.9 min on 32 vCPUs (Intel Xeon)."]}}